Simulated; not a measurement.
{"formula": "CrAm2SbO7", "space_group": "Imma", "property": "orbital make-up of the electronic states", "method": {"name": "r²SCAN+U (U = 1 eV on Cr), with Löwdin's projections of the states", "program": "our DFT code", "known_error": "In our tests on eleven compounds of Cr to Ni, VASP's U, which acts on other orbitals than our DFT code's, gave the d states 1 to 9 points more of the valence edge, in one made the lowest empty state another band's, and moved the d states' centre up by up to 0.4 eV and the anion's p down by up to 0.6 in the five where those were compared, while another choice of orbitals often changes a share by 10 to 60% of itself."}, "notes": ["Our DFT code projects the states on free atoms' orbitals, made orthogonal by Löwdin's method, and our own script averages over energy, so counts and shares are approximate.", "A shell's centre is the mean energy of the middle 80% of its filled states, over all its element's atoms, and its marks are the means around their 10% and 90% points. Its count includes its share of the bonds, so a formally empty shell has one too.", "What a shell has below the lowest energy that is counted, as in the 2s bands of N, O and F, is left out, so its count can be short.", "Energies are from the valence-band top, and states are counted down to −12 eV, or −17 for Sb 5s. A shell may have gaps between its marks, so its centre is a mean and needn't be a level. Weight in a distant band can pull a mark far out, and the centre too.", "The U lowers the filled states of the shell that it acts on and raises the empty ones, so these figures depend on its size.", "In reality the 5f states of Am are much changed by spin–orbit coupling and by correlation, which are left out, so their figures are only a rough guide.", "The shares of the highest filled and the lowest empty state are means over any states that are degenerate with them. Those within 0.3 eV can differ, since a flatter band nearby can outweigh that state.", "The rest of the states lies in shells that aren't named, such as most elements' outer s, or in no orbital, as between the atoms. Most metals' empty p shells aren't projected on, so their neighbours' counts and shares take in part of that weight.", "The d shell of Am is wide enough to take in part of the neighbours' states, so its weight in the filled states can be too high.", "These states are calculated without spin–orbit coupling, which would split Sb 5p.", "The remaining notes are on the crystal's structure and ground state.", "Nearly all the compounds of Am from which the hull is built are copies of like elements' compounds, so a missing competing phase is likelier than usual.", "A partly filled 5f shell has several states in r²SCAN, and a calculation can end in one that is up to 0.1 eV per atom above the lowest, with another gap and another ranking of the magnetic orders. In our tests against measurement, r²SCAN bound trivalent americium too weakly, by about 0.8 eV for each Am atom, and tetravalent by 0.4. So it can make americium divalent where it really isn't.", "The ground state's moments on americium are the spins alone, without the orbital moments that spin–orbit coupling brings. In trivalent americium, the usual kind, the orbital moment cancels the spin, so americium may really have no moment.", "r²SCAN puts the filled 5f levels of americium too high and the empty ones too low, so the real gap may be much wider than r²SCAN's, as it was by 1.5 to 2 eV in our tests of three dioxides.", "The ground state's two gaps alone don't show whether spin–orbit coupling has inverted the bands.", "r²SCAN+U can choose the wrong magnetic order, or give one to a crystal that really has none."], "caution": "The crystal's structure or ground state is in some doubt; see the notes after the results.", "structure": {"cell": {"a": 7.322, "b": 7.381, "c": 10.323}, "sites": [["Cr", "4c", 0.25, 0.25, 0.25], ["Am", "4a", 0, 0, 0], ["Am", "4d", 0.25, 0.25, 0.75], ["Sb", "4b", 0, 0, 0.5], ["O", "4e", 0, 0.25, 0.1636], ["O", "4e", 0, 0.25, 0.5769], ["O", "4e", 0, 0.25, 0.8723], ["O", "16j", 0.1998, 0.0437, 0.3748]], "relaxed_in": "r²SCAN+U (U = 1 eV on Cr)", "starting_structure": "a guess, made by putting other elements into another crystal's structure, with its cell estimated from like compounds, by learned potentials and a fit to DFT's volumes"}, "values": {"filled_shells": {"Cr 3d": {"electrons_per_atom": 4.0, "centre_eV": -3.25, "lower_mark_eV": -5.9, "upper_mark_eV": -1.5}, "Am 6d": {"electrons_per_atom": 1.1, "centre_eV": -5.17, "lower_mark_eV": -6.9, "upper_mark_eV": -2.8}, "Am 5f": {"electrons_per_atom": 6.3, "centre_eV": -1.09, "lower_mark_eV": -2.8, "upper_mark_eV": -0.5}, "Sb 5s": {"electrons_per_atom": 0.7, "centre_eV": -10.23, "lower_mark_eV": -11.1, "upper_mark_eV": -6.2}, "Sb 5p": {"electrons_per_atom": 1.1, "centre_eV": -7.1, "lower_mark_eV": -8.6, "upper_mark_eV": -5.0}, "O 2p": {"electrons_per_atom": 4.9, "centre_eV": -4.71, "lower_mark_eV": -7.1, "upper_mark_eV": -2.9}}, "shares_within_0.3_eV_of_the_valence_band_top_percent": {"Am 5f": 81, "O 2p": 15, "Am 6d": 2, "the rest": 2}, "shares_within_0.3_eV_of_the_conduction_band_bottom_percent": {"Am 5f": 84, "O 2p": 9, "Am 6d": 2, "Sb 5p": 1, "the rest": 3}, "shares_of_the_highest_filled_state_percent": {"Am 5f": 77, "O 2p": 20, "the rest": 2}, "shares_of_the_lowest_empty_state_percent": {"Am 5f": 85, "O 2p": 5, "Am 6d": 4, "Sb 5p": 2, "the rest": 3}, "other_spins_edge_below_the_valence_band_top_eV": 0.91, "other_spins_edge_above_the_conduction_band_bottom_eV": 1.06, "top_and_bottom_have_opposite_spins": false}, "ground_state": {"method": "r²SCAN+U", "program": "our DFT code", "energy_above_hull_meV_per_atom": 0, "magnetic_order": "ferrimagnetic"}, "notes_on_the_results": {"notes": ["The remaining notes are on the crystal's structure and ground state.", "The electrons with a U may settle in several states, and this is the lowest that a search found in this cell."]}, "run_times": {"this_property": ["Our DFT code, r²SCAN+U single point with density of states (22 atoms, 5×5×5 k-mesh, 10×10×10 k-mesh for the density of states, spin-polarised): 2.1 min on 16 vCPUs (Intel Xeon)."]}}